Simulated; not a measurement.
{"formula": "Cr2GeVS6", "space_group": "R3", "property": "altermagnetism and spin splitting", "method": {"name": "r²SCAN", "program": "dft", "known_error": "Its classing of a given order agreed with a second analysis for all 137 antiferromagnets in our tests, so it is as sure as the calculated order and structure."}, "notes": ["These values belong to the calculated collinear order, which may well not be the real one, and another order would have others.", "The remaining notes are on the crystal's structure and ground state.", "r²SCAN can choose the wrong magnetic order, or give one to a crystal that really has none."], "caution": "The crystal's structure or ground state is in some doubt; see the notes after the results.", "structure": {"cell": {"a": 6.077, "c": 16.396}, "sites": [["Cr", "3a", 0, 0, 0], ["Cr", "3a", 0, 0, 0.5012], ["Ge", "3a", 0, 0, 0.1926], ["V", "3a", 0, 0, 0.6907], ["S", "9b", 0.0086, 0.6967, 0.0944], ["S", "9b", 0.0071, 0.3134, 0.5933]], "relaxed_in": "r²SCAN", "starting_structure": "a calculated one from the Alexandria database"}, "values": {"is_altermagnet": false, "largest_spin_moment_within_a_sphere_μB": 2.68}, "ground_state": {"method": "r²SCAN", "program": "dft", "energy_above_hull_meV_per_atom": 83, "magnetic_order": "antiferromagnetic"}, "notes_on_the_results": {"notes": ["In the calculated order, spins are opposed in all of the Cr2–V pairs at 3.11 Å and in 2/3 of the Cr1–V pairs at 3.53 Å. An element's sites are numbered as they come in the structure. The real crystal's pattern can be another.", "It isn't an altermagnet, since a translation takes one spin's atoms to the other's, which makes the two spins' bands the same at every k-point. None of the orders that were searched is one.", "The remaining notes are on the crystal's structure and ground state.", "In its magnetic order, a distortion strains the crystal by up to 0.5% and shifts atoms by up to 0.02 Å, which is averaged out in the structure that is given.", "Without a U, the gap in r²SCAN of a compound with moments on an open d shell can be several times too narrow."]}}